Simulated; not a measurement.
{"material": "amorphous SiO₂/largely crystalline HfO₂ with an oxide layer of 75% Th and 25% Al", "family": "dipole layers between amorphous silica and largely crystalline hafnia", "design": {"dopant": "Th", "codopant": "Al", "share": 25}, "added_cations_1e14_per_cm2": {"Al": 1.81, "Th": 5.44}, "method": "Learned potentials made this structure. NEP89 quenched the two films, and PET-MAD relaxed them, and then, with every mass set to 25 u, melted the middle of the stack at 5000 K, held it at 3200 K for 4.5 ps, cooled it to 1400 K in 9 ps and then to 100 K, and relaxed it. r²SCAN at 500 eV (PAW, Γ point, dipole correction) then relaxed it for up to 12 steps, towards 0.12 eV/Å. Atoms tagged 0 stayed where the potentials put them, and those tagged 2 moved as one body. The undoped stacks' and crystalline oxides' values were calculated beforehand in the DFT code, with the same PAW files. A threshold shift is the vacuum step of a blank, which is the same stack with a layer of HfO₂, less this stack's.", "check_against_measurements": "This method missed its check: for six elements, differences between mean shifts were 0.32 V off, where 0.25 was allowed and predicting no change gives 0.44. That supports a large change's direction, and not its size. The other quantities are unchecked. Measured with Al alone, in other stacks: +40 mV for each 10¹⁴/cm² (Suarez-Segovia et al., IEEE Electron Device Letters), and +0.12 V for 0.56 nm of its oxide (Zheng et al., IEEE Transactions on Electron Devices, 2022). No measured shift was compared for Th.", "limits": "There is no silicon channel, gate metal or fixed charge, and the layer was put at the interface by hand. The potentials have no explicit long-range electrostatics. PET-MAD's energies favour large dipoles more than r²SCAN's do, so it probably exaggerates differences between layers. The slab's free faces can set its gap. The melt's height is fixed by an assumed volume for each oxide, which the added thickness mostly repeats.", "note": "This is one small glass. Its step scatters from glass to glass by 0.6 to 1.2 V, depending on the layer, so only the mean of many is a prediction. A state's shares are as the DFT code divides it among the atoms, and another division would give other shares.", "zero_of_the_shifts": "The blank only adds HfO₂ to HfO₂, which should shift nothing, yet its vacuum step lies 0.26 ± 0.05 V from that of the stack with no layer, for an unknown cause. So the zero of these shifts is unsure by about that much, and those from the blank were mostly more negative than the measured ones. This layer's mean shift is negative from the blank and positive from the stack with no layer, so the calculation doesn't show which way it moves a threshold.", "threshold_shift_of_all_cells_V": {"mean": -0.252, "standard_error": 0.064, "cells": 127, "mean_from_the_stack_with_no_layer": 0.019}, "r2SCAN": {"vacuum_step_hafnia_less_silica_eV": -0.618, "slab_gap_eV": 4.018, "highest_filled_state_shares": {"O": 0.93, "Si": 0.0, "Hf": 0.03, "Th": 0.03, "Al": 0.01}, "lowest_empty_state_shares": {"O": 0.43, "Si": 0.0, "Hf": 0.47, "Th": 0.09, "Al": 0.0}, "threshold_shift_V": -1.204, "largest_force_left_eV_per_angstrom": 0.116, "dopants": {"Al": {"effective_coordination_number": 4.45, "oxygen_bond_angstrom": 1.822, "share_of_its_oxygens_on_Si": 0.11, "share_of_its_oxygens_on_Hf": 0.78}, "Th": {"effective_coordination_number": 5.52, "oxygen_bond_angstrom": 2.331, "share_of_its_oxygens_on_Si": 0.32, "share_of_its_oxygens_on_Hf": 0.64}}, "Si_O_Si_bridges": 43, "oxygens_on_one_Si": 10, "O_O_bonds": 0}, "structure_from_the_learned_potentials": {"cell_angstrom": [10.5, 10.5, 29.0], "elements": "O O Si O O O O O O Si Si Si Si O O Si O Si O O O Si Si O O Si O O Si O O O O Si O Si Si O O Si O O O O O O O O Si O O O Si O O O O Si Si Si Si O Si Si O O O O O Si O O Hf O O Hf O Hf Hf O O O Hf Hf O O Hf O Hf O Hf O O O Hf O Hf O O O O O Hf O O O O O O O O O O O O O O O O Hf O O Hf Hf O O O Hf O O Hf Hf O O O Hf O O Hf Hf O Hf Hf Hf O O O O O O O O Th Th Th O Th O Al O Th O O Th O O Al", "tags": "11001001010010001110111011101010100111100110100101100101011000010011101021212121212121112222221211111221222211121111211111121122221122221221212211111111111111111111111", "positions_angstrom": [[2.173, 4.332, 10.579], [9.562, 6.763, 10.891], [0.344, 5.976, 6.056], [9.718, 9.804, 5.244], [4.57, 2.784, 10.567], [4.152, 6.838, 7.743], [7.251, 0.693, 5.129], [8.769, 4.318, 11.129], [0.529, 8.757, 7.363], [4.643, 9.831, 12.206], [0.458, 9.596, 8.735], [3.5, 6.407, 6.316], [3.365, 5.318, 11.11], [6.832, 5.11, 6.606], [0.654, 3.058, 7.787], [5.507, 4.121, 6.474], [7.05, 10.223, 9.604], [8.442, 10.428, 10.431], [7.917, 5.691, 8.986], [6.113, 8.684, 7.748], [2.507, 2.078, 11.923], [5.332, 3.806, 9.586], [8.313, 5.809, 10.577], [4.323, 5.068, 5.859], [3.242, 8.918, 12.101], [2.902, 8.323, 10.591], [1.07, 6.496, 13.482], [5.189, 3.599, 7.982], [1.096, 2.034, 8.94], [5.562, 2.706, 5.602], [7.034, 6.482, 11.389], [8.28, 10.356, 7.332], [4.754, 0.415, 13.403], [6.818, 10.139, 8.015], [4.544, 0.043, 5.212], [0.761, 4.985, 13.962], [3.509, 1.625, 10.639], [5.929, 8.829, 12.256], [9.619, 9.553, 9.644], [5.759, 1.071, 5.766], [3.595, 9.379, 7.363], [2.655, 6.768, 10.882], [6.83, 3.398, 9.972], [9.48, 6.137, 6.985], [4.336, 0.284, 10.896], [8.721, 3.647, 7.336], [3.735, 7.748, 5.354], [1.605, 9.025, 9.855], [0.486, 8.895, 5.729], [0.469, 2.489, 10.369], [8.046, 7.347, 13.646], [1.92, 6.02, 6.533], [4.563, 8.34, 8.167], [7.5, 2.493, 12.547], [1.916, 9.595, 5.284], [4.675, 5.206, 10.122], [0.292, 7.362, 5.159], [6.631, 7.373, 12.715], [7.944, 2.906, 11.043], [8.717, 0.44, 5.86], [3.476, 9.358, 5.734], [0.119, 4.393, 5.577], [10.071, 3.192, 6.571], [1.371, 3.254, 11.463], [9.642, 1.796, 5.859], [0.574, 0.648, 8.359], [4.26, 8.479, 9.729], [0.648, 3.822, 12.774], [3.604, 4.924, 12.666], [8.234, 5.179, 7.473], [8.626, 1.552, 10.44], [5.866, 0.78, 7.362], [6.576, 5.884, 22.345], [3.063, 5.282, 20.124], [4.827, 6.998, 22.054], [6.181, 7.185, 18.419], [6.574, 4.511, 23.817], [7.812, 2.171, 14.454], [1.328, 3.221, 23.445], [6.476, 5.77, 20.232], [3.078, 4.512, 23.816], [6.947, 3.417, 19.323], [8.327, 8.471, 23.441], [1.226, 4.557, 19.637], [1.33, 9.726, 21.858], [1.719, 0.586, 18.06], [8.368, 5.076, 19.516], [8.185, 2.166, 17.29], [3.076, 5.884, 22.342], [3.076, 9.761, 23.817], [10.077, 0.638, 22.341], [10.077, 4.514, 23.818], [3.077, 2.071, 23.871], [6.577, 7.32, 23.87], [1.291, 10.017, 19.652], [1.328, 4.475, 21.861], [8.272, 6.22, 15.578], [8.3, 10.242, 18.258], [7.53, 4.069, 15.123], [3.14, 0.258, 20.308], [5.746, 1.954, 15.256], [8.325, 4.476, 21.862], [8.327, 3.22, 23.444], [10.376, 8.533, 19.11], [10.077, 2.072, 23.869], [3.076, 7.32, 23.867], [4.827, 1.749, 22.054], [10.077, 7.323, 23.869], [9.668, 1.868, 15.167], [10.131, 5.702, 20.298], [4.338, 2.97, 18.508], [8.325, 9.725, 21.857], [8.202, 7.105, 18.924], [9.897, 0.479, 20.194], [6.489, 8.639, 19.924], [0.722, 5.528, 17.911], [8.326, 7.0, 22.053], [5.207, 5.439, 18.105], [1.659, 3.129, 18.321], [4.993, 10.07, 19.626], [1.093, 9.282, 16.43], [6.602, 0.767, 20.164], [8.255, 1.683, 19.235], [6.576, 0.635, 22.344], [4.604, 4.486, 15.387], [9.658, 3.336, 19.25], [10.076, 9.764, 23.81], [1.328, 8.471, 23.441], [4.826, 9.722, 21.86], [1.328, 1.752, 22.054], [8.499, 8.988, 19.773], [0.849, 7.527, 17.527], [4.828, 4.473, 21.859], [6.578, 2.07, 23.87], [6.577, 9.762, 23.816], [4.827, 8.468, 23.443], [2.69, 7.301, 16.421], [8.326, 1.751, 22.053], [3.076, 0.635, 22.345], [3.187, 9.438, 17.037], [1.326, 7.0, 22.052], [4.886, 4.379, 19.77], [10.076, 5.886, 22.345], [4.828, 3.22, 23.443], [6.724, 6.96, 16.482], [4.527, 9.43, 15.559], [2.937, 1.966, 16.036], [10.263, 9.585, 14.02], [7.43, 0.131, 14.928], [2.003, 4.46, 14.885], [9.586, 7.55, 16.289], [2.262, 8.508, 18.727], [6.196, 3.636, 16.937], [10.238, 3.477, 16.861], [10.082, 8.218, 12.447], [5.495, 6.745, 13.65], [3.577, 6.415, 14.646], [4.73, 8.552, 18.22], [2.987, 1.896, 17.859], [9.977, 4.954, 14.962], [3.666, 2.81, 14.287], [4.266, 0.494, 17.937], [2.658, 1.694, 9.266], [9.521, 10.033, 15.97], [8.415, 4.942, 17.4], [8.521, 9.752, 11.868], [5.64, 0.122, 14.96]]}, "structure_after_r2SCAN": {"cell_angstrom": [10.5, 10.5, 29.0], "elements": "O O Si O O O O O O Si Si Si Si O O Si O Si O O O Si Si O O Si O O Si O O O O Si O Si Si O O Si O O O O O O O O Si O O O Si O O O O Si Si Si Si O Si Si O O O O O Si O O Hf O O Hf O Hf Hf O O O Hf Hf O O Hf O Hf O Hf O O O Hf O Hf O O O O O Hf O O O O O O O O O O O O O O O O Hf O O Hf Hf O O O Hf O O Hf Hf O O O Hf O O Hf Hf O Hf Hf Hf O O O O O O O O Th Th Th O Th O Al O Th O O Th O O Al", "tags": "11001001010010001110111011101010100111100110100101100101011000010011101021212121212121112222221211111221222211121111211111121122221122221221212211111111111111111111111", "positions_angstrom": [[2.164, 4.362, 10.453], [9.593, 6.82, 10.8], [0.344, 5.976, 6.056], [9.718, 9.804, 5.244], [4.609, 2.8, 10.562], [4.152, 6.838, 7.743], [7.251, 0.693, 5.129], [8.792, 4.372, 11.07], [0.529, 8.757, 7.363], [4.634, 9.889, 12.1], [0.458, 9.596, 8.735], [3.5, 6.407, 6.316], [3.332, 5.352, 11.028], [6.832, 5.11, 6.606], [0.654, 3.058, 7.787], [5.507, 4.121, 6.474], [7.024, 10.258, 9.596], [8.43, 10.502, 10.384], [7.915, 5.733, 8.95], [6.113, 8.684, 7.748], [2.49, 2.138, 11.837], [5.336, 3.844, 9.573], [8.341, 5.868, 10.525], [4.323, 5.068, 5.859], [3.246, 8.944, 12.073], [2.895, 8.346, 10.573], [1.091, 6.644, 13.356], [5.189, 3.599, 7.982], [1.091, 2.037, 8.927], [5.562, 2.706, 5.602], [7.042, 6.548, 11.279], [8.28, 10.356, 7.332], [4.744, 0.512, 13.247], [6.818, 10.139, 8.015], [4.544, 0.043, 5.212], [0.743, 5.15, 13.848], [3.504, 1.679, 10.572], [5.927, 8.906, 12.108], [9.609, 9.582, 9.632], [5.759, 1.071, 5.766], [3.595, 9.379, 7.363], [2.621, 6.796, 10.812], [6.847, 3.475, 9.901], [9.48, 6.137, 6.985], [4.259, 0.292, 10.775], [8.721, 3.647, 7.336], [3.735, 7.748, 5.354], [1.592, 9.052, 9.858], [0.486, 8.895, 5.729], [0.454, 2.494, 10.347], [8.012, 7.467, 13.505], [1.92, 6.02, 6.533], [4.563, 8.34, 8.167], [7.469, 2.529, 12.421], [1.916, 9.595, 5.284], [4.661, 5.238, 10.078], [0.292, 7.362, 5.159], [6.614, 7.456, 12.576], [7.964, 2.966, 10.95], [8.717, 0.44, 5.86], [3.476, 9.358, 5.734], [0.119, 4.393, 5.577], [10.071, 3.192, 6.571], [1.361, 3.323, 11.382], [9.642, 1.796, 5.859], [0.574, 0.648, 8.359], [4.256, 8.48, 9.722], [0.676, 3.945, 12.684], [3.54, 4.959, 12.578], [8.234, 5.179, 7.473], [8.624, 1.619, 10.305], [5.866, 0.78, 7.362], [6.405, 6.083, 22.103], [2.881, 5.445, 19.892], [4.656, 7.196, 21.812], [6.018, 7.356, 18.2], [6.404, 4.71, 23.575], [7.709, 2.25, 14.337], [1.158, 3.419, 23.203], [6.295, 5.964, 19.994], [2.907, 4.71, 23.574], [6.789, 3.606, 19.115], [8.156, 8.67, 23.199], [1.043, 4.688, 19.427], [1.159, 9.925, 21.616], [1.557, 0.718, 17.811], [8.211, 5.272, 19.299], [8.047, 2.357, 17.09], [2.905, 6.083, 22.101], [2.905, 9.96, 23.575], [9.906, 0.836, 22.099], [9.906, 4.713, 23.576], [2.906, 2.269, 23.63], [6.406, 7.519, 23.628], [1.13, 10.198, 19.425], [1.157, 4.674, 21.619], [8.165, 6.374, 15.405], [8.129, 10.428, 18.034], [7.468, 4.164, 14.942], [2.972, 0.487, 20.065], [5.636, 2.058, 15.123], [8.154, 4.674, 21.62], [8.156, 3.419, 23.203], [10.205, 8.738, 18.848], [9.906, 2.271, 23.627], [2.905, 7.519, 23.626], [4.656, 1.948, 21.813], [9.906, 7.522, 23.627], [9.571, 1.961, 15.024], [9.975, 5.9, 20.057], [4.177, 3.142, 18.278], [8.154, 9.924, 21.615], [8.034, 7.288, 18.693], [9.732, 0.679, 19.959], [6.338, 8.825, 19.701], [0.582, 5.638, 17.69], [8.155, 7.199, 21.812], [5.045, 5.612, 17.874], [1.49, 3.242, 18.133], [4.833, 10.245, 19.405], [1.006, 9.356, 16.239], [6.433, 0.956, 19.931], [8.098, 1.876, 19.031], [6.406, 0.834, 22.102], [4.54, 4.614, 15.215], [9.513, 3.516, 19.054], [9.905, 9.962, 23.569], [1.157, 8.67, 23.199], [4.656, 9.921, 21.618], [1.157, 1.951, 21.812], [8.333, 9.176, 19.542], [0.741, 7.648, 17.358], [4.657, 4.672, 21.617], [6.407, 2.269, 23.629], [6.406, 9.96, 23.574], [4.656, 8.667, 23.201], [2.598, 7.422, 16.317], [8.156, 1.95, 21.811], [2.906, 0.834, 22.103], [3.041, 9.562, 16.836], [1.156, 7.199, 21.81], [4.698, 4.564, 19.535], [9.905, 6.085, 22.103], [4.657, 3.418, 23.201], [6.561, 7.09, 16.246], [4.392, 9.5, 15.345], [2.774, 2.097, 15.846], [10.233, 9.695, 13.905], [7.321, 0.213, 14.824], [1.936, 4.629, 14.82], [9.458, 7.69, 16.136], [2.117, 8.67, 18.578], [6.066, 3.802, 16.742], [10.104, 3.626, 16.649], [10.074, 8.334, 12.338], [5.474, 6.808, 13.478], [3.581, 6.563, 14.572], [4.572, 8.713, 18.022], [2.831, 2.039, 17.657], [9.898, 5.129, 14.761], [3.557, 2.949, 14.127], [4.116, 0.647, 17.71], [2.671, 1.77, 9.193], [9.43, 10.144, 15.84], [8.29, 5.113, 17.2], [8.486, 9.874, 11.829], [5.534, 0.225, 14.84]]}, "run_times": ["melt and quench of 2 cells with the learned potential PET-MAD, 64 runs (167 atoms): 3,600 to 5,682 s each on 4 vCPUs (AMD EPYC).", "r²SCAN relaxation, 127 runs (167 atoms): 162 to 1,112 s each on 16 vCPUs (AMD EPYC, Intel Xeon).", "HSE06 single point, 4 runs (167 atoms): 688 to 862 s each on 16 vCPUs (AMD EPYC, Intel Xeon)."]}